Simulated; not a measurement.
{"formula": "TmN", "space_group": "Fm-3m", "property": "band gap under pressure", "method": {"name": "r²SCAN, from cells of slightly less and more volume with the shape and atoms relaxed, at 0 K", "program": "our DFT code", "known_error": "In our tests of r²SCAN on nine mostly stiff crystals without moments, the gap's dE/d ln V was on average 1.0 eV from the measured one and its dE/dP 7 meV per GPa, though a soft crystal's error per GPa can be many times that; none of those tests used our PAW files with 4f in the core."}, "notes": ["With 4f held in the core, the band edges are those of the other electrons, and the real crystal may have a 4f level between them.", "The remaining notes are on the crystal's structure and ground state.", "Tm is calculated as trivalent, with its 4f electrons held in the core, so their moment and levels are left out. Its PAW file is pslibrary's, regenerated with an added f projector that was set by agreement with VASP.", "Tm's empty 4f level may really lie below the conduction band, and narrow the gap."], "structure": {"cell": {"a": 4.783}, "sites": [["Tm", "4a", 0, 0, 0], ["N", "4b", 0.5, 0.5, 0.5]], "relaxed_in": "r²SCAN", "starting_structure": "a measured one from the Crystallography Open Database"}, "values": {"gap_slope_with_pressure_meV_per_GPa": -12.2, "gap_slope_with_log_volume_eV": 2.31, "least_direct_gap_slope_with_log_volume_eV": 3.05, "hydrostatic_bulk_modulus_GPa": 188}, "ground_state": {"method": "r²SCAN", "program": "our DFT code", "energy_above_hull_meV_per_atom": 0, "band_gap_eV": 0.51, "magnetic_order_without_4f_moments": "none"}, "notes_on_the_results": {"notes": ["With 2% less and more volume (steps of 0.02 in ln V), and the shape and atoms relaxed, the pressure changes by +3.92 and −3.61 GPa, which is a bulk modulus of 188 GPa.", "The r²SCAN gap changes by −47 meV when squeezed and by +45 meV when stretched, so dE/d ln V is 2.31 eV and dE/dP is −12.2 meV per GPa.", "The least direct gap changes by −63 meV when squeezed and by +59 meV when stretched, so its dE/d ln V is 3.05 eV and its dE/dP is −16.2 meV per GPa.", "The remaining notes are on the crystal's structure and ground state.", "At its size, the gap in r²SCAN is typically 20 to 40% too narrow, by our tests, and can be under half the real one."]}, "run_times": {"this_property": ["Our DFT code, r²SCAN relaxation in a fixed cell, 3 runs (2 atoms, 11×11×11 k-mesh, 1 step): 5 s each on 4 vCPUs (AMD EPYC), summing to 15 s.", "Our DFT code, r²SCAN single point with band energies, 3 runs (2 atoms, 9×9×9 k-mesh, bands at 48 k-points): 4 s each on 4 vCPUs (AMD EPYC), summing to 12 s.", "Together these used 1.8 vCPU-minutes."]}}